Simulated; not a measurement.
{"formula": "Na2PdCl4", "space_group": "P4/ncc", "property": "elastic stiffness", "method": {"name": "r²SCAN, from the stresses under strains of about 1% with the atoms relaxed, at 0 K", "program": "our DFT code", "known_error": "In our tests of r²SCAN on semiconductors and insulators without moments, the bulk modulus was typically 6% from the measured one (167 crystals), and the shear modulus 4%, mostly too high (57)."}, "notes": ["The constants are the independent ones, in Voigt's notation, with x along a and y in the plane of a and b.", "The first three moduli are a polycrystal's, as Hill's means of Reuss's and Voigt's bounds, and they give the sound speeds and the Debye temperature. The hydrostatic bulk modulus is a single crystal's, in the limit of zero pressure. The minimum conductivity is Cahill's estimate of what vibrations alone would carry in the same solid fully disordered, at high temperature, and isn't the crystal's.", "An elastically stable crystal can still have unstable vibrations.", "The remaining notes are on the crystal's structure and ground state.", "In our tests on compounds of Rh, Ir, Pd, Pt or Au with oxygen or a halogen, the gap in r²SCAN was typically 30 to 50% narrower than HSE06's, which may itself be too wide."], "caution": "The crystal's structure or ground state is in some doubt; see the notes after the results.", "values": {"bulk_modulus_GPa": 19.3, "shear_modulus_GPa": 8.8, "young_modulus_GPa": 22.8, "poisson_ratio": 0.3, "elastically_stable": true, "elastic_constants_GPa": {"C11": 29.9, "C12": 16.5, "C13": 12.8, "C33": 30.1, "C44": 7.0, "C66": 16.3}, "density_g_per_cm3": 2.85, "hydrostatic_bulk_modulus_GPa": 19.3, "bulk_modulus_bounds_GPa": [19.3, 19.3], "shear_modulus_bounds_GPa": [8.3, 9.2], "universal_anisotropy_index": 0.6, "bulk_over_shear_modulus": 2.21, "young_moduli_along_x_y_z_GPa": [19.5, 19.5, 23.0], "linear_compressibilities_along_x_y_z_per_TPa": [16.2, 16.2, 19.5], "longitudinal_sound_speed_km_per_s": 3.3, "transverse_sound_speed_km_per_s": 1.75, "mean_sound_speed_km_per_s": 1.96, "debye_temperature_K": 201, "minimum_lattice_thermal_conductivity_W_per_m_K": 0.45}, "structure": {"origin_choice": 2, "cell": {"a": 9.597, "c": 7.437}, "sites": [["Na", "8f", 0.0571, 0.9429, 0.25], ["Pd", "4c", 0.25, 0.25, 0.0663], ["Cl", "16g", 0.0144, 0.1947, 0.0707]], "relaxed_in": "r²SCAN", "starting_structure": "a measured one from the Crystallography Open Database"}, "ground_state": {"method": "r²SCAN", "program": "our DFT code", "energy_above_hull_meV_per_atom": 0, "magnetic_order": "none"}, "notes_on_the_results": {"notes": ["The remaining notes are on the crystal's structure and ground state.", "Only estimates put some other structures of this formula higher, so one may still be lower. They rest on stored DFT results in ABINIT's r²SCAN, shifted by a fit to the scale of our DFT code's r²SCAN. Only the shift depends on structures that a learned potential relaxed."]}, "run_times": {"this_property": ["Our DFT code, r²SCAN relaxation in a fixed cell for the elastic constants, 5 runs (28 atoms, 36 k-points): from 12 s (2 steps) to 27 s (4 steps) on 16 vCPUs (AMD EPYC), summing to 1.7 min."]}}